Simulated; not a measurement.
{"formula": "VCuZnAl", "space_group": "P4mm", "property": "magnetic ground state among collinear orders", "method": {"name": "r²SCAN", "program": "dft", "known_error": "On metals of V to Ni other than oxides and halides in our tests, it told rightly whether a magnet has a net moment or is an antiferromagnet in 82 of 96, made strong magnets' net moments 14% too large on average, and gave moments to 13 of 22 that have no magnetic order. Its competing phases and elements may have used any of our builds. Put on one zero, their energies agreed within 0.13 meV per atom in nine of ten, but about one magnetic run in fifty ended in another state."}, "notes": ["The moments are spins alone, and a site's is that within a sphere whose radius is about 0.4 of its atom's shortest bond.", "Plain r²SCAN's moments in the antiferromagnetic metals that we tested were about right where the measured ones are large, but 1 to 2 μB too high where those are about 2 μB or less. Plain r²SCAN also gives moments, small or large, to many metals that have no magnetic order."], "caution": "Some of these results are doubtful; see the notes after them.", "structure": {"cell": {"a": 2.707, "c": 7.321}, "sites": [["V", "1a", 0, 0, 0], ["Cu", "1a", 0, 0, 0.4996], ["Zn", "1b", 0.5, 0.5, 0.7338], ["Al", "1b", 0.5, 0.5, 0.2674]], "relaxed_in": "r²SCAN", "starting_structure": "a calculated one from the Alexandria database"}, "values": {"magnetic_order": "antiferromagnetic", "kind_of_order_is_decided_in_this_method": true, "net_moment_μB_per_formula_unit": 0.0, "site_moments_μB": {"V": [1.55, -1.55]}, "list_of_orders": [{"order": "the ground state's order (spins opposed in all of the V–V pairs at 2.71 Å and none at 7.32 Å)", "energy_meV_per_magnetic_atom": -99}, {"order": "spins opposed in all of the V–V pairs at 2.71 Å and all at 7.32 Å", "energy_meV_per_magnetic_atom": -25}, {"order": "spins opposed in half of the V–V pairs at 2.71 Å and all at 7.32 Å (0.7 μB on V)", "energy_meV_per_magnetic_atom": -19.6}, {"order": "no moments", "energy_meV_per_magnetic_atom": 0}]}, "ground_state": {"method": "r²SCAN", "program": "dft", "energy_above_hull_meV_per_atom": 34}, "notes_on_the_results": {"notes": ["By their coarse meshes of k-points, the list's energies can be several meV off.", "Spins are opposed in all of the V–V pairs at 2.71 Å and in none at 3.83 Å. The spins form alternating (110) layers, 1.9 Å apart. Only some starts reach its moments, and DFT often gives such a metal moments that the real one lacks, so this one's may not be real.", "This is the lowest state found from 14 collinear starts. The list's distances and energies, per V, are from rougher runs with fewer k-points, on one structure close to the final one. With the two compared states relaxed and with the full k-points, this state lies 78 meV per V below the state without moments."]}}